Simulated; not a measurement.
{"formula": "Lu6Fe23", "space_group": "Fm-3m", "property": "relaxed structure and formation energy", "method": {"name": "r²SCAN", "program": "dft", "known_error": "On magnetic metals in our tests, it missed measured formation enthalpies by 0.08 eV per atom and volumes by 2% on average. Its competing phases and elements may have used any of our builds. Put on one zero, their energies agreed within 0.13 meV per atom in nine of ten, but about one magnetic run in fifty ended in another state."}, "notes": ["A learned potential took the relaxation's first steps, and DFT finished it. No distortion of lower symmetry was looked for, except any that an order of spins or orbitals brings, so the crystal may be unstable against one.", "The hull is built from a list of measured and predicted phases of these elements, in the same method. Most of those were relaxed by a learned potential and then loosely by DFT, which in a few left the potential's cell as it was.", "In our tests the cohesive energies of 22 transition metals missed by 0.4 eV per atom on average, and a compound carries its elements' errors in proportion.", "The states at the Fermi level are averaged over about 0.1 eV.", "A label such as Fe1 counts that element's sites, in the structure's order.", "The formation energy is relative to hcp Lu (ferromagnetic in r²SCAN, unlike the real metal; the moments lower that metal by about 25 meV per Lu atom) and ferromagnetic bcc Fe.", "Our list of phases has no other structure of this formula, so none was compared.", "r²SCAN puts the magnetic metals Cr, Fe and Co too low in energy beside many of their compounds, so one that has been made can seem unstable, most of all where that element is among its competing phases. In our tests, the formation energies of CoSb, Co₂P, Zr₂Co, HfCo₂, FeGe, FeSi and Cr₃Si lay about 0.1 to 0.2 eV per atom above measured ones, but those of Pt's alloys with Cr or Fe (CrPt₃, FePt, FePt₃ and Fe₃Pt) lay about as far below.", "r²SCAN can give a metal moments that are too large, or that the real one lacks, and can choose the wrong order."], "structure": {"cell": {"a": 11.934}, "sites": [["Lu", "24e", 0.2914, 0, 0], ["Fe", "4a", 0, 0, 0], ["Fe", "24d", 0, 0.25, 0.25], ["Fe", "32f", 0.1217, 0.1217, 0.1217], ["Fe", "32f", 0.3252, 0.3252, 0.3252]], "relaxed_in": "r²SCAN", "before_relaxation": {"source": "a calculated one from the Materials Project", "space_group": "Fm-3m", "cell": {"a": 11.901}, "sites": [["Lu", "24e", 0.2926, 0, 0], ["Fe", "4a", 0, 0, 0], ["Fe", "24d", 0, 0.25, 0.25], ["Fe", "32f", 0.1209, 0.1209, 0.1209], ["Fe", "32f", 0.3255, 0.3255, 0.3255]]}}, "values": {"formation_energy_eV_per_atom": -0.074, "energy_above_hull_meV_per_atom": 0, "cohesive_energy_eV_per_atom": 4.67, "band_gap_eV": 0.0, "states_at_fermi_level_per_eV_per_atom": 0.33, "unenhanced_sommerfeld_coefficient_mJ_per_K2_per_mol_of_atoms": 0.78, "density_g_per_cm3": 9.12, "volume_Å3_per_atom": 14.65, "magnetic_order": "ferromagnetic", "kind_of_order_is_decided_in_this_method": true, "net_moment_μB_per_formula_unit": 54.28, "dimensions_of_bonding": 3, "is_polar": false, "nearest_neighbours_Å": {"Fe–Fe": 2.44, "Lu–Fe": 2.88}, "neighbours": {"Lu": "12 Fe (4 at 2.88, 4 at 2.98 and 4 at 3.02 Å) and 4 Lu at 3.52 Å [1 more Fe at 3.48 Å]", "Fe1": "8 Fe at 2.52 Å [cube]", "Fe2": "8 Fe (4 at 2.44 and 4 at 2.61 Å) and 4 Lu at 3.02 Å [icosahedron]", "Fe3": "10 Fe at 2.52 to 2.90 Å and 3 Lu at 2.88 Å", "Fe4": "9 Fe (3 at 2.44, 3 at 2.54 and 3 at 2.59 Å) and 3 Lu at 2.98 Å [icosahedron]"}, "lowest_mixture_of_other_formulas": [{"formula": "LuFe3", "space_group": "R-3m", "share_of_atoms": 0.828, "formation_energy_eV_per_atom": -0.047, "structure_is_by_analogy": true}, {"formula": "Fe", "share_of_atoms": 0.172}], "energy_above_that_mixture_meV_per_atom": -35}, "notes_on_the_results": {"notes": ["The relaxed crystal is itself among the listed phases, one from the Materials Project, and the Materials Project or the COD lists a sample in its space group."]}, "run_times": {"relaxation_and_ground_state": ["The learned potential PET-OMat, first guess at the structure, which DFT may not use (29 atoms): 8 s on 4 vCPUs (AMD EPYC).", "r²SCAN single point, 15 runs: from 14 s (29 atoms, 5×5×5 k-mesh, light settings) to 14 min (29 atoms, 5×5×5 k-mesh, spin-polarised, light settings) on 4 vCPUs, summing to 35 min.", "r²SCAN single point (29 atoms, 5×5×5 k-mesh, spin-polarised, light settings): 37 s on 16 vCPUs (AMD EPYC).", "r²SCAN relaxation, 2 runs (29 atoms, 5×5×5 k-mesh, spin-polarised): 64 s (2 steps) and 79 s (5 steps) on 4 vCPUs (Intel Xeon 6975P-C).", "r²SCAN single point, 2 runs (29 atoms, 5×5×5 k-mesh, spin-polarised, light settings): 5.0 to 7.0 min each on 4 vCPUs (Intel Xeon Platinum 8488C).", "r²SCAN single point with band energies (29 atoms, 6×6×6 k-mesh, bands at 29 k-points, spin-polarised): 47 s on 16 vCPUs (AMD EPYC).", "Together these used 3.7 vCPU-hours."]}}